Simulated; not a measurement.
{"formula": "YCoH4", "space_group": "Cmcm", "property": "refractive index and optical absorption", "method": {"name": "r²SCAN by independent particles, moved to HSE06's gap, without excitons, local fields, phonons or spin–orbit coupling", "program": "dft", "known_error": "We have no test on magnets, and in our tests on 54 other crystals with direct gaps over 1.2 eV, it missed the refractive index measured below the gap by 3% on average."}, "notes": ["HSE06 can open a false gap in a magnetic chalcogenide, pnictide or intermetallic compound of V, Cr, Fe, Co or Ni that is really a metal, or make a real gap far too wide: in one of our tests three times the measured one.", "The onsets share the error of HSE06's gap. In our tests on 44 magnetic insulators of 3d metals, HSE06 missed the measured gap, mostly an edge of absorption, by 0.7 eV on average, and was usually too wide.", "The remaining notes are on the crystal's structure and ground state.", "A non-collinear magnetic order, of which none was calculated, may be lower.", "r²SCAN can choose the wrong magnetic order, or give one to a crystal that really has none."], "caution": "Some of these results are doubtful; see the notes after them.", "structure": {"cell": {"a": 3.582, "b": 11.611, "c": 4.742}, "sites": [["Y", "4c", 0, 0.3663, 0.25], ["Co", "4c", 0, 0.0965, 0.25], ["H", "4a", 0, 0, 0], ["H", "4c", 0, 0.5918, 0.25], ["H", "8f", 0, 0.193, 0.0007]], "relaxed_in": "r²SCAN", "starting_structure": "a calculated one from the Alexandria database"}, "values": {"refractive_index_at_long_wavelengths": 2.91, "electronic_permittivity": 8.44, "refractive_index_at_589_nm": 3.44, "refractive_index_at_589_nm_by_polarisation": {"along a": 3.28, "along b": 3.41, "along c": 3.64}, "birefringence_at_long_wavelengths": 0.069, "birefringence_at_589_nm": 0.363, "abbe_number": null, "onset_of_direct_absorption_at_1_per_μm_eV": 2.08, "onset_above_band_gap_eV": 0.91, "onset_of_direct_absorption_at_10_per_μm_eV": 2.58, "direct_absorption_at_589_nm_per_μm": 1.6, "efficiency_of_an_ideal_solar_cell_0.5_μm_thick_by_direct_absorption_percent": 10.7}, "ground_state": {"method": "r²SCAN", "program": "dft", "energy_above_hull_meV_per_atom": 0, "magnetic_order": "antiferromagnetic"}, "notes_on_the_results": {"notes": ["Every transition is moved up by 1.33 eV, which makes the least direct gap 1.60 eV, as in HSE06. The band gap in HSE06 is 1.17 eV, and without phonons nothing is absorbed between the two.", "The transition across r²SCAN's least direct gap is forbidden or nearly so: its Kane energy 2|p|²/m is under 0.01 eV. The first transition at that point whose mean Kane energy is 1 eV or more lies 2.56 eV higher.", "Direct absorption that is under 1 per μm, but can still matter in a thick piece, begins at the least direct gap of 1.60 eV.", "Some polarisation reaches 1 per μm at 2.05 eV, and at 2.44 eV all of them do, a spread of 0.39 eV. By axis, it is first reached at 2.43 eV along a, 2.16 eV along b and 2.05 eV along c.", "Up to 9 eV, the mean ε₂, smoothed by 0.1 eV, has peaks of 11 at 3.8 eV and 5.8 at 7.6 eV.", "Light of 589 nm lies above the direct gap, so the index there is the real part of a complex one, which we haven't tested and which can change fast with the wavelength. The mean index rises by 0.3807 from 656 to 486 nm, for an Abbe number of 6.4, which doesn't count, since the crystal absorbs at or near those wavelengths.", "Sunlight (AM1.5G) offers 41.5 mA/cm² above the band gap of 1.17 eV, of which a film 500 nm thick on a mirror, with no reflection at its front, absorbs 13.7 by direct transitions. With only the radiative loss of a perfect absorber with that gap, a film's efficiency would be 10.7%. With so indirect a gap a real film also absorbs with a phonon's help, as silicon does, and could be far more efficient. That is as uncertain as the absorption near the edge.", "The shift exceeds the gap that it corrects, so the strength of the absorption near the edge is uncertain. Where that absorption is strong, the index is uncertain too, even at long wavelengths. In a magnet one shift for all transitions is crude, and those within an ion's own shell, which colour many such crystals, are missing. Its magnetic order, with its orbitals, has less symmetry than the given structure, and so adds to any difference between polarisations. Domains, or warmth, would average that part out.", "The order of its spins splits polarisations that the given structure makes alike, so the spread of the onsets is unsure, and the birefringence may owe something to that order.", "The remaining notes are on the crystal's structure and ground state.", "Calculated moments can open a gap as narrow as this crystal's in one that is really a metal, as r²SCAN's do in TaSe₂, though a real gap may also be wider."]}, "run_times": {"this_property": ["HSE06 single point with band energies (24 atoms, 50 k-points, bands at 7 k-points, spin-polarised): 1.8 min on 16 vCPUs (Intel Xeon).", "r²SCAN single point with independent-particle optics (24 atoms, 200 k-points, 100-point k-mesh for the optics, 157 bands, k·p interpolation between the k-points, spin-polarised): 59 s on 16 vCPUs (AMD EPYC).", "r²SCAN single point with independent-particle optics (24 atoms, 200 k-points, 1 k-point for the optics, 67 empty bands, spin-polarised): 25 s on 16 vCPUs (AMD EPYC).", "Together these used 51 vCPU-minutes."]}}